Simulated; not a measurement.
{"formula": "Pt2Al3", "space_group": "P-3m1", "property": "relaxed structure and ground state", "method": {"name": "r²SCANh", "program": "dft", "in_general": "The crystal is relaxed with density functional theory in a plane-wave PAW code, using r²SCANh, a hybrid of r²SCAN with a tenth of exact exchange, with spin. DFT starts from a learned potential's guess (PET-MAD or PET-OMat) where that lies near the starting structure, and from the starting structure too where the guess goes far. A few collinear magnetic orders are tried wherever a moment survives, and the relaxation keeps the starting symmetry unless such an order lowers it. All this is at 0 K, for perfectly ordered crystals, without zero-point energy, spin–orbit coupling, a Hubbard U or long-range dispersion forces. Here r²SCAN relaxes each crystal first and searches its magnetic orders. r²SCANh then relaxes it again on a coarser k-mesh, and its energy is corrected to the usual mesh by the change that r²SCAN shows between the two. That leaves an error of about 2 meV per atom in an insulator, and up to 20 in a metal. Where both functionals give a crystal no moments and a gap of over 0.15 eV, and r²SCAN shows that the coarser mesh displaces its structure, that is corrected in the same way."}, "notes": ["r²SCANh began from r²SCAN's result, and ran on a coarser k-mesh. Its energy is corrected to the usual mesh by the change that r²SCAN shows between the two, which in a metal leaves it uncertain by 5 to 20 meV per atom."], "structure": {"cell": {"a": 4.213, "c": 5.153}, "sites": [["Pt", "2d", "1/3", "2/3", 0.1643], ["Al", "1a", 0, 0, 0], ["Al", "2d", "1/3", "2/3", 0.6476]], "relaxed_in": "r²SCANh", "starting_structure": "a calculated one from the Materials Project", "before_relaxation": {"space_group": "P-3m1", "cell": {"a": 4.207, "c": 5.189}, "sites": [["Pt", "2d", "1/3", "2/3", 0.1661], ["Al", "1a", 0, 0, 0], ["Al", "2d", "1/3", "2/3", 0.6468]]}}, "values": {"volume_Å3_per_atom": 15.84, "density_g_per_cm3": 9.88, "formation_energy_eV_per_atom": -1.159, "band_gap_eV": 0.0, "magnetic_order": "none"}, "notes_on_the_results": {"notes": ["Relaxed Pt₂Al₃: space group P-3m1, 5 atoms in the primitive cell, 15.84 Å³ per atom, 9.88 g/cm³", "Neighbours: Pt has 8 Al at 2.49 to 2.66 Å and 3 Pt at 2.96 Å. Al1 has 6 Pt at 2.58 Å and 6 Al at 3.04 Å. Al2 has 5 Pt (1 at 2.49, 3 at 2.62 and 1 at 2.66 Å) and 6 Al (3 at 2.87 and 3 at 3.04 Å).", "Formation energy: −1.159 eV per atom, from fcc Pt (space group Fm-3m, ferromagnetic in the lowest state that our search found in r²SCANh, unlike the real metal) and fcc Al (space group Fm-3m).", "Magnetism: no moments. No lower state with moments came from a search in r²SCAN, or from a start with high spins in r²SCANh.", "r²SCAN had relaxed the crystal to 15.94 Å³ per atom.", "Band gap (r²SCANh): none, so it is a metal."]}, "run_times": {"this_calculation": ["r²SCAN single point, 7 runs (5 atoms): from 4 s (144 k-points) to 7 s (525 k-points, spin-polarised, light settings) on 4 vCPUs (AMD EPYC), summing to 40 s.", "r²SCAN relaxation (5 atoms, 525 k-points, 5 steps): 9 s on 4 vCPUs (AMD EPYC).", "r²SCAN relaxation (5 atoms, 1,152 k-points, 4 steps): 4 s on 16 vCPUs (AMD EPYC).", "r²SCANh single point, 3 runs (5 atoms, 144 k-points): from 9 s to 28 s (spin-polarised) on 16 vCPUs (AMD EPYC), summing to 62 s.", "r²SCANh relaxation (5 atoms, 144 k-points, 4 steps): 26 s on 16 vCPUs (AMD EPYC).", "Together these used 28 vCPU-minutes."]}}